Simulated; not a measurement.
{"formula": "Cs2TlCd2Cl7", "space_group": "I4/mmm", "property": "Bader charges", "method": {"name": "r²SCAN+rVV10, with Bader's analysis of the density", "program": "our DFT code", "known_error": "In our tests on over 100 crystals, our DFT code's and VASP's mean charges of an element differed by 0.01 e in the median, and by about 0.3 e at most, in perchlorates, where our DFT code's match a calculation with all the electrons."}, "notes": ["Sites are numbered by element in the order of the structure's list, and are given only where an element's atoms differ by 0.05 e or more.", "A Bader charge is not an oxidation state: in a salt it's usually smaller, and in an alloy it also counts how the atoms share the space.", "Our own script averages the atoms' charges, and gives any maximum of the density on a bond between two like atoms of a non-metal or metalloid to those atoms.", "The values leave out spin–orbit coupling.", "The remaining notes are on the crystal's structure and ground state.", "Without spin–orbit coupling, the gap in r²SCAN+rVV10 of a halide of Tl or Pb is typically about 10% too narrow."], "values": {"mean_charges_e": {"Cs": 0.87, "Tl": 0.82, "Cd": 1.23, "Cl": -0.72}, "charges_of_unlike_sites_e": {"Cl1": -0.69, "Cl2": -0.76, "Cl3": -0.7}, "mean_basin_volumes_Å3": {"Cs": 38.0, "Tl": 32.6, "Cd": 15.2, "Cl": 30.8}}, "structure": {"cell": {"a": 5.194, "c": 26.919}, "sites": [["Cs", "4e", 0, 0, 0.1799], ["Tl", "2a", 0, 0, 0], ["Cd", "4e", 0, 0, 0.4032], ["Cl", "2b", 0, 0, 0.5], ["Cl", "4e", 0, 0, 0.3076], ["Cl", "8g", 0, 0.5, 0.0903]], "relaxed_in": "r²SCAN+rVV10", "starting_structure": "a calculated one from the Alexandria database"}, "ground_state": {"method": "r²SCAN+rVV10", "program": "our DFT code", "energy_above_hull_meV_per_atom": 27, "magnetic_order": "none"}, "notes_on_the_results": {"notes": ["The basins leave out 2% of the cell, where the density is under 0.001 electrons per bohr³."]}, "run_times": {"this_property": ["Our DFT code, r²SCAN+rVV10 single point with Bader charges (12 atoms, 100 k-points): 28 s on 4 vCPUs (Intel Xeon)."]}}